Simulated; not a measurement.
{"formula": "Ag6Zn5Al", "space_group": "Cmmm", "property": "plasma frequency and Fermi velocity", "method": {"name": "r²SCAN", "program": "The DFT code and BoltzTraP2 26.3.1", "known_error": "In our tests on 28 metals, its plasma frequencies missed the measured ones by 13% in the median and were mostly too high, most of all in the magnets Fe and FeSn, at 1.7 and 2.6 times the measured."}, "notes": ["BoltzTraP2 interpolated the bands from 1222 irreducible k-points. The sums over the Fermi surface are at 300 K, without spin–orbit coupling. The plasma frequency is Drude's, unscreened. All electrons are taken to have one mean free path λ, which isn't calculated. Correlations that make electrons heavier are left out."], "structure": {"cell": {"a": 4.415, "b": 13.247, "c": 6.389}, "sites": [["Ag", "4k", 0, 0, 0.2473], ["Ag", "8n", 0, 0.3328, 0.2505], ["Zn", "2b", 0.5, 0, 0], ["Zn", "4i", 0, 0.1673, 0], ["Zn", "4j", 0, 0.1658, 0.5], ["Al", "2c", 0.5, 0, 0.5]], "relaxed_in": "r²SCAN", "starting_structure": "a calculated one from the Alexandria database"}, "values": {"plasma_frequency_eV": 8.26, "rms_fermi_velocity_1e5_m_per_s": 13.6, "resistivity_times_mean_free_path_1e-16_ohm_m2": 10.1, "lowest_plasma_frequency_eV": 8.11, "highest_plasma_frequency_eV": 8.53, "resistivity_times_mean_free_path_along_best_axis_1e-16_ohm_m2": 9.45, "resistivity_times_mean_free_path_along_worst_axis_1e-16_ohm_m2": 10.6}, "ground_state": {"method": "r²SCAN", "program": "dft", "energy_above_hull_meV_per_atom": 20, "magnetic_order": "none"}, "notes_on_the_results": {"notes": ["The plasma frequency is 8.53 eV along a, 8.13 along b and 8.11 along c, with a root mean square of 8.26. On their own k-mesh, these sums have 0.22 states per eV and atom at the Fermi level.", "The resistivity times λ is 9.45 × 10⁻¹⁶ Ω m² along a, 10.4 along c and 10.6 along b, with a harmonic mean of 10.1."]}, "run_times": {"this_property": ["r²SCAN single point with band energies, 8 runs (12 atoms, 240 k-points): from 11 s (bands at 83 k-points) to 22 s (bands at 611 k-points) on 16 vCPUs (AMD EPYC), summing to 2.1 min.", "BoltzTraP2, band interpolation and Boltzmann transport, 4 runs (12 atoms, 8 bands): from 10 s (83 irreducible k-points) to 17 s (1,222 irreducible k-points) on 4 vCPUs (AMD EPYC), summing to 48 s.", "Together these used 37 vCPU-minutes."]}}